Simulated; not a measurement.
{"formula": "Li4OsO5", "space_group": "I4/m", "property": "refractive index and optical absorption", "method": {"name": "r²SCAN by independent particles, moved to HSE06's gap, without excitons, local fields, phonons or spin–orbit coupling", "program": "dft", "known_error": "We have no test on magnets, and in our tests on 54 other crystals with direct gaps over 1.2 eV, it missed the refractive index measured below the gap by 3% on average."}, "notes": ["Spin–orbit coupling, which is left out, may change the gap and this spectrum.", "The onsets share the error of HSE06's gap. In our one test on a magnet of a 4d or 5d metal HSE06's gap was about 2 eV wider than the measured one, and in 44 magnetic insulators of 3d metals it missed by 0.7 eV on average.", "The remaining notes are on the crystal's structure and ground state.", "The magnetic orders were compared without spin–orbit coupling, which is strong on Os, and can change which is lowest.", "r²SCAN can choose the wrong magnetic order, or give one to a crystal that really has none."], "caution": "Some of these results are doubtful; see the notes after them.", "values": {"refractive_index_at_long_wavelengths": 2.6, "electronic_permittivity": 6.78, "refractive_index_at_589_nm": 2.69, "refractive_index_at_589_nm_by_polarisation": {"across c": 2.1, "along c": 3.61}, "birefringence_at_long_wavelengths": 0.304, "birefringence_at_589_nm": 1.639, "abbe_number": null, "onset_of_direct_absorption_at_1_per_μm_eV": 1.84, "onset_above_band_gap_eV": 0.15, "onset_of_direct_absorption_at_10_per_μm_eV": 1.88, "direct_absorption_at_589_nm_per_μm": 11, "efficiency_of_an_ideal_solar_cell_0.5_μm_thick_by_direct_absorption_percent": 23.4}, "structure": {"cell": {"a": 6.58, "c": 3.954}, "sites": [["Li", "8h", 0.1883, 0.3986, 0], ["Os", "2a", 0, 0, 0], ["O", "2b", 0, 0, 0.5], ["O", "8h", 0.0873, 0.7253, 0]], "relaxed_in": "r²SCAN", "starting_structure": "a calculated one, made by putting other elements into a structure from the Materials Project or the Crystallography Open Database and relaxing it with the learned potential PET-OMat"}, "ground_state": {"method": "r²SCAN", "program": "dft", "energy_above_hull_meV_per_atom": 17, "magnetic_order": "antiferromagnetic"}, "notes_on_the_results": {"notes": ["Every transition is moved up by 1.19 eV, which makes the least direct gap 1.84 eV, as in HSE06. The band gap in HSE06 is 1.69 eV, and without phonons nothing is absorbed between the two.", "The transition across r²SCAN's least direct gap is weak: its Kane energy 2|p|²/m is 0.05 eV, as a mean over polarisations (0.07 across c and 0.00 along c). No transition at that point up to 3.0 eV higher has a mean Kane energy of 1 eV. But absorption is strong just above that gap, so the transition across the least direct gap doesn't describe the edge.", "The polarisations' onsets lie close together: their spread, from where one reaches 1 per μm to where all do, is 0.02 eV.", "Up to 9 eV, the mean ε₂, smoothed by 0.1 eV, has peaks of 4.3 at 2.0 eV, 12 at 2.6 eV and 7.5 at 4.8 eV.", "Light of 589 nm lies above the direct gap, so the index there is the real part of a complex one, which we haven't tested and which can change fast with the wavelength. The mean index rises by 0.1819 from 656 to 486 nm, for an Abbe number of 9.3, which doesn't count, since the crystal absorbs at or near those wavelengths.", "Sunlight (AM1.5G) offers 22.8 mA/cm² above the band gap of 1.69 eV, of which a film 500 nm thick on a mirror, with no reflection at its front, absorbs 18.3 by direct transitions. With only the radiative loss of a perfect absorber with that gap, a film's efficiency would be 23.4%. That is as uncertain as the absorption near the edge.", "The shift exceeds the gap that it corrects, so the strength of the absorption near the edge is uncertain. Where that absorption is strong, the index is uncertain too, even at long wavelengths. In a magnet one shift for all transitions is crude, and those within an ion's own shell, which colour many such crystals, are missing. If p, d or f levels of Os form a band edge, spin–orbit coupling mixes them, which can brighten a weak or forbidden transition, though not one that parity forbids.", "The order of its spins splits polarisations that the given structure makes alike, so the spread of the onsets is unsure, and the birefringence may owe something to that order.", "HSE06 can hold up moments and open a false gap in a compound of a 4d or 5d metal that is really a metal, as many ruthenates and molybdates are.", "The remaining notes are on the crystal's structure and ground state.", "The crystal lies 17 meV per atom above another structure of this formula, one from our own calculations in space group P-1.", "Without a U, the gap in r²SCAN of a compound with moments on an open d shell can be several times too narrow."]}, "run_times": {"this_property": ["HSE06 single point with band energies (20 atoms, 48 k-points, bands at 8 k-points, spin-polarised): 28 s on 16 vCPUs (AMD EPYC).", "r²SCAN single point with independent-particle optics (20 atoms, 280 k-points, 113 bands, k·p interpolation between the k-points, spin-polarised): 42 s on 16 vCPUs (AMD EPYC).", "r²SCAN single point with independent-particle optics (20 atoms, 280 k-points, 1 k-point for the optics, 35 empty bands, spin-polarised): 34 s on 16 vCPUs (AMD EPYC).", "Together these used 28 vCPU-minutes."]}}